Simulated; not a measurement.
{"material": "amorphous Si₉₃B₇ oxynitride with 33% N", "family": "silicate glasses and oxynitrides", "design": {"base": "Si", "second": "B", "second_percent": 7, "third": null, "third_percent": 0, "fourth": null, "fourth_percent": 0, "nitrogen": 33}, "nominal_atomic_percent": {"B": 2.61, "N": 20.72, "O": 42.06, "Si": 34.62}, "method": "One cell of this glass, which learned potentials quenched from the melt and DFT then relaxed. One cell's values scatter about the glass's. Springs kept the hot anions from pairing. So fast a quench leaves more disorder than a real glass has, and the composition may really crystallise or unmix. VASP then calculated the cells in r²SCAN+rVV10 at one k-point, without spin. A cell counts as relaxed if no force is over 0.15 eV/Å. A learned potential proposes how the ions follow a strain or a field, and directions in which it slides are pinned. That can leave one cell's modulus a fifth too high. The moduli are Voigt's averages, an upper bound. Neighbours are counted within 1.32 times the cation's usual distance to its three nearest anions, and their means are over the cations. The mean bond length averages each kind of bond's median. The formation energy is from the elements' crystals and molecules, whose runs had their own cutoff and k-meshes, with no correction. The electrons' responses are plain r²SCAN's. The spectrum is of independent electrons on a finer mesh, with the empty bands raised by HSE06's shift. Tauc's line is fitted where α is 30,000 to 200,000 per cm, and no gap is given where it ends well below the cells' lowest transitions. The index is at 633 nm, from ε∞ in a finite field, with that spectrum's dispersion.", "check_against_measurements": {"summary": "Against measurements on dense films and bulk glasses of oxides and oxynitrides, this method's mean error, and its root-mean-square error in a change, were: density 1% low and 5% (45 cases); Young's modulus 18% low and 21% (29 cases); index 1% high and 3% (34 cases); dielectric constant κ 3% low and 37% (76 cases); Tauc gap 13% low and 23% (31 cases, and 1 with no value). Over amorphous materials of all sorts, they were 1% high and 2% for 50 bond lengths, and 1% high and 13% for 53 coordination numbers. No formation energy or thermal conductivity was compared.", "properties": {"density": {"bar": "met", "least_change_taken_as_resolved": "12%"}, "Young's modulus": {"bar": "missed, with an error in a change of 21% (23% among films), against a bar of 11% and 64% for predicting no change", "least_change_taken_as_resolved": "26%"}, "refractive index": {"bar": "missed, with an error in a change of 4.1% among films, against a bar of 3.5% and 19% for predicting no change", "least_change_taken_as_resolved": "7%"}, "dielectric constant κ": {"bar": "missed, with an error in a change of 37% (45% among films), against a bar of 15% and 90% for predicting no change", "least_change_taken_as_resolved": "45%"}, "Tauc gap": {"bar": "missed, with an error in a change of 23%, against a bar of 9% and 39% for predicting no change", "least_change_taken_as_resolved": "26%"}, "mean bond length": {"bar": "missed, with an error in a change of 2.7% among films, against a bar of 2% and 22% for predicting no change", "least_change_taken_as_resolved": "4%"}, "mean coordination number": {"bar": "missed, with an error in a change of 13% (15% among films), against a bar of 10% and 69% for predicting no change", "least_change_taken_as_resolved": "17%"}}}, "caution": "Some of these results are doubtful; see the notes after them.", "atoms_in_the_cell": {"B": 2, "N": 20, "O": 41, "Si": 34}, "density_g_per_cm3": 2.512, "youngs_modulus_gpa": 112.809, "mean_coordination": 3.944, "mean_bond_length_angstrom": 1.657, "formation_energy_ev_per_atom": -2.214, "static_dielectric_constant": 5.068, "refractive_index": 1.651, "tauc_gap_ev": 5.247, "bulk_modulus_gpa": 82.041, "shear_modulus_gpa": 44.384, "electronic_dielectric_constant": 2.678, "hse06_gap_between_levels_at_gamma_ev": 3.563, "failures": [], "structure_from_the_learned_potential": {"cubic_cell_side_angstrom": 10.825, "positions_angstrom": {"B": [[7.9, 8.779, 7.5], [8.393, 2.553, 7.832]], "N": [[7.114, 3.099, 8.278], [6.563, 5.452, 9.622], [10.155, 5.351, 0.294], [3.774, 0.091, 7.225], [0.453, 7.163, 7.246], [0.784, 5.454, 9.129], [10.61, 2.94, 9.783], [2.182, 9.336, 8.28], [0.134, 7.997, 9.976], [4.425, 8.352, 3.463], [0.784, 3.682, 7.068], [9.512, 1.472, 8.205], [10.744, 2.643, 4.534], [3.958, 3.083, 1.41], [10.576, 7.893, 4.501], [8.61, 8.055, 6.442], [7.238, 5.713, 7.007], [6.156, 7.843, 0.208], [2.129, 3.976, 0.078], [7.119, 8.08, 8.429]], "O": [[1.874, 9.379, 3.538], [1.641, 9.663, 0.373], [10.174, 9.225, 1.571], [9.319, 3.955, 2.363], [5.766, 1.0, 1.057], [8.428, 6.069, 4.691], [7.948, 10.506, 1.384], [6.553, 3.763, 5.393], [3.168, 0.484, 9.985], [7.967, 1.525, 10.386], [9.021, 6.326, 8.877], [3.991, 8.263, 6.23], [4.614, 5.564, 0.579], [2.525, 5.678, 6.784], [8.752, 3.231, 6.705], [1.324, 1.217, 8.212], [5.284, 1.626, 5.433], [4.554, 3.682, 9.512], [3.662, 10.374, 1.79], [2.463, 1.856, 5.745], [9.794, 0.623, 3.021], [1.099, 7.496, 1.932], [9.307, 6.682, 2.359], [7.347, 5.545, 1.27], [6.329, 7.661, 5.228], [3.697, 0.049, 4.368], [1.851, 1.334, 1.248], [4.392, 5.983, 4.982], [10.551, 9.493, 7.346], [6.4, 3.315, 0.356], [7.938, 1.704, 4.541], [1.158, 3.522, 2.387], [4.665, 8.781, 8.794], [2.089, 6.757, 4.306], [6.082, 2.699, 3.033], [9.841, 0.413, 5.7], [10.768, 5.271, 4.01], [8.059, 10.168, 7.56], [2.26, 4.168, 4.771], [6.486, 10.283, 9.894], [10.189, 0.64, 0.334]], "Si": [[5.545, 2.526, 1.524], [6.204, 3.794, 9.62], [10.322, 6.405, 9.775], [1.271, 7.902, 3.541], [0.58, 8.545, 0.776], [3.774, 9.16, 7.519], [0.573, 4.347, 10.404], [9.522, 10.674, 1.63], [1.368, 3.025, 5.519], [2.655, 0.047, 0.66], [10.685, 3.829, 3.278], [1.098, 5.457, 7.498], [7.291, 4.071, 6.77], [7.001, 0.36, 0.267], [3.822, 0.907, 5.697], [7.434, 6.395, 8.559], [10.276, 8.062, 6.186], [9.534, 1.628, 10.079], [2.269, 2.876, 1.412], [2.585, 0.208, 8.485], [8.923, 5.344, 1.508], [3.841, 4.229, 0.081], [9.539, 1.396, 4.428], [0.298, 2.478, 8.2], [7.564, 6.86, 5.787], [9.473, 10.811, 7.188], [6.049, 8.719, 9.671], [0.782, 8.446, 8.407], [6.438, 2.373, 4.562], [9.737, 6.521, 3.882], [2.843, 5.634, 5.174], [3.515, 9.677, 3.279], [6.131, 6.225, 0.318], [4.749, 7.616, 4.866]]}}, "structure_relaxed_by_dft": {"cubic_cell_side_angstrom": 10.813, "positions_angstrom": {"B": [[7.876, 8.781, 7.483], [8.38, 2.54, 7.819]], "N": [[7.106, 3.097, 8.267], [6.549, 5.451, 9.618], [10.123, 5.33, 0.291], [3.772, 0.086, 7.209], [0.454, 7.156, 7.24], [0.766, 5.445, 9.116], [10.596, 2.929, 9.778], [2.177, 9.324, 8.258], [0.138, 7.985, 9.981], [4.406, 8.322, 3.439], [0.791, 3.672, 7.058], [9.494, 1.47, 8.196], [10.74, 2.637, 4.524], [3.956, 3.081, 1.413], [10.563, 7.897, 4.49], [8.6, 8.05, 6.438], [7.229, 5.716, 7.0], [6.147, 7.843, 0.206], [2.128, 3.97, 0.078], [7.095, 8.086, 8.412]], "O": [[1.879, 9.385, 3.539], [1.649, 9.647, 0.368], [10.183, 9.201, 1.593], [9.289, 3.94, 2.371], [5.763, 0.995, 1.064], [8.409, 6.072, 4.677], [7.944, 10.473, 1.364], [6.569, 3.77, 5.374], [3.167, 0.49, 9.968], [7.961, 1.532, 10.388], [9.003, 6.348, 8.867], [3.975, 8.25, 6.213], [4.595, 5.57, 0.577], [2.538, 5.657, 6.795], [8.761, 3.244, 6.701], [1.312, 1.202, 8.197], [5.296, 1.63, 5.447], [4.541, 3.678, 9.497], [3.665, 10.371, 1.784], [2.469, 1.843, 5.723], [9.78, 0.627, 3.006], [1.127, 7.474, 1.942], [9.293, 6.674, 2.345], [7.32, 5.538, 1.281], [6.317, 7.679, 5.235], [3.739, 0.047, 4.355], [1.841, 1.332, 1.247], [4.402, 5.969, 4.978], [10.522, 9.484, 7.381], [6.387, 3.315, 0.359], [7.939, 1.684, 4.551], [1.138, 3.53, 2.367], [4.642, 8.756, 8.789], [2.083, 6.764, 4.352], [6.084, 2.689, 3.036], [9.856, 0.398, 5.692], [10.75, 5.272, 4.011], [8.028, 10.175, 7.516], [2.266, 4.165, 4.758], [6.471, 10.281, 9.868], [10.18, 0.604, 0.312]], "Si": [[5.541, 2.522, 1.53], [6.195, 3.791, 9.606], [10.298, 6.401, 9.771], [1.285, 7.898, 3.55], [0.598, 8.523, 0.786], [3.772, 9.15, 7.504], [0.569, 4.342, 10.395], [9.516, 10.645, 1.626], [1.376, 3.016, 5.504], [2.654, 0.049, 0.655], [10.664, 3.828, 3.28], [1.099, 5.446, 7.491], [7.291, 4.076, 6.762], [6.99, 0.356, 0.265], [3.834, 0.904, 5.689], [7.414, 6.403, 8.555], [10.262, 8.05, 6.178], [9.526, 1.621, 10.072], [2.268, 2.874, 1.416], [2.584, 0.207, 8.468], [8.896, 5.328, 1.509], [3.832, 4.229, 0.082], [9.542, 1.387, 4.424], [0.3, 2.475, 8.194], [7.548, 6.861, 5.778], [9.457, 10.805, 7.181], [6.033, 8.714, 9.655], [0.78, 8.436, 8.41], [6.447, 2.369, 4.564], [9.72, 6.527, 3.869], [2.852, 5.625, 5.183], [3.525, 9.665, 3.269], [6.115, 6.228, 0.323], [4.741, 7.607, 4.846]]}}, "notes_on_the_results": {"known_limit": "Over the 6 cells of amorphous Si₉₃B₇ oxynitride with 33% N, 3 of the 16 B atoms have only two neighbours. The learned potential's fast quench often leaves such atoms, so boron's coordination here, and the properties that depend on it, needn't be a real glass's."}, "run_times": ["melt and quench on the learned potential PET-MAD-S 1.6 (with VASP's single points, to correct its pressure), 6 runs (97 to 102 atoms): 6,580 to 8,179 s each on 4 vCPUs (AMD EPYC).", "r²SCAN+rVV10 relaxation in VASP, 6 runs (97 to 102 atoms): 197 to 536 s each on 16 vCPUs (AMD EPYC, Intel Xeon).", "r²SCAN response to a field in VASP, 4 runs (97 to 102 atoms): 705 to 1,636 s each on 16 vCPUs (AMD EPYC, Intel Xeon).", "r²SCAN response to a field in VASP (again, by damped steps, as the Born charges had missed their sum rule), 2 runs (102 atoms): 947 to 2,357 s each on 16 vCPUs (AMD EPYC, Intel Xeon).", "r²SCAN+rVV10 force constants in VASP, 4 runs (97 to 102 atoms): 547 to 633 s each on 16 vCPUs (AMD EPYC, Intel Xeon).", "r²SCAN+rVV10 elastic constants in VASP, 6 runs (97 to 102 atoms): 547 to 1,328 s each on 16 vCPUs (AMD EPYC, Intel Xeon).", "HSE06 levels in VASP, 4 runs (97 to 102 atoms): 136 to 168 s each on 16 vCPUs (AMD EPYC, Intel Xeon).", "r²SCAN optical spectrum in VASP, 4 runs (97 to 102 atoms): 369 to 815 s each on 16 vCPUs (AMD EPYC, Intel Xeon)."]}